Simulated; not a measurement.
{"material": "amorphous Zr₅₁Ti₃₉Hf₁₀ oxide", "family": "optical oxide films and glasses", "design": {"base": "Zr", "second": "Ti", "second_percent": 39, "third": "Hf", "third_percent": 10, "fourth": null, "fourth_percent": 0}, "nominal_atomic_percent": {"Hf": 3.33, "O": 66.67, "Ti": 13.0, "Zr": 17.0}, "method": "One cell of this glass, which learned potentials quenched from the melt and DFT then relaxed. One cell's values scatter about the glass's. Springs kept the hot anions from pairing. So fast a quench leaves more disorder than a real glass has, and the composition may really crystallise or unmix. VASP then calculated the cells in r²SCAN+rVV10 at one k-point, without spin. A cell counts as relaxed if no force is over 0.15 eV/Å. A learned potential proposes how the ions follow a strain or a field, and directions in which it slides are pinned. That can leave one cell's modulus a fifth too high. The moduli are Voigt's averages, an upper bound. Neighbours are counted within 1.32 times the cation's usual distance to its three nearest anions, and their means are over the cations. The mean bond length averages each kind of bond's median. The formation energy is from the elements' crystals and molecules, whose runs had their own cutoff and k-meshes, with no correction. The electrons' responses are plain r²SCAN's. The spectrum is of independent electrons on a finer mesh, with the empty bands raised by HSE06's shift. Tauc's line is fitted where α is 30,000 to 200,000 per cm, and no gap is given where it ends well below the cells' lowest transitions. The index is at 633 nm, from ε∞ in a finite field, with that spectrum's dispersion.", "check_against_measurements": {"summary": "Against measurements on dense films and bulk glasses of oxides and oxynitrides, this method's mean error, and its root-mean-square error in a change, were: density 1% low and 5% (45 cases); Young's modulus 18% low and 21% (29 cases); index 1% high and 3% (34 cases); dielectric constant κ 3% low and 37% (76 cases); Tauc gap 13% low and 23% (31 cases, and 1 with no value). Over amorphous materials of all sorts, they were 1% high and 2% for 50 bond lengths, and 1% high and 13% for 53 coordination numbers. No formation energy or thermal conductivity was compared.", "properties": {"density": {"bar": "met", "least_change_taken_as_resolved": "12%"}, "Young's modulus": {"bar": "missed, with an error in a change of 21% (23% among films), against a bar of 11% and 64% for predicting no change", "least_change_taken_as_resolved": "26%"}, "refractive index": {"bar": "missed, with an error in a change of 4.1% among films, against a bar of 3.5% and 19% for predicting no change", "least_change_taken_as_resolved": "7%"}, "dielectric constant κ": {"bar": "missed, with an error in a change of 37% (45% among films), against a bar of 15% and 90% for predicting no change", "least_change_taken_as_resolved": "57%"}, "Tauc gap": {"bar": "missed, with an error in a change of 23%, against a bar of 9% and 39% for predicting no change", "least_change_taken_as_resolved": "26%"}, "mean bond length": {"bar": "missed, with an error in a change of 2.7% among films, against a bar of 2% and 22% for predicting no change", "least_change_taken_as_resolved": "4%"}, "mean coordination number": {"bar": "missed, with an error in a change of 13% (15% among films), against a bar of 10% and 69% for predicting no change", "least_change_taken_as_resolved": "17%"}}}, "known_limit": "In the comparison with measurements, five of nine films with much La or Zr had a calculated κ of 1.6 to 1.8 times the measured one, though two of LaLuO₃ had a third too little. So a rise in κ that comes from adding either may not be real.", "atoms_in_the_cell": {"Hf": 4, "O": 68, "Ti": 13, "Zr": 17}, "density_g_per_cm3": 5.507, "youngs_modulus_gpa": 143.716, "mean_coordination": 6.382, "mean_bond_length_angstrom": 2.065, "formation_energy_ev_per_atom": -3.549, "bulk_modulus_gpa": 130.705, "shear_modulus_gpa": 54.572, "failures": [], "structure_from_the_learned_potential": {"cubic_cell_side_angstrom": 10.631, "positions_angstrom": {"Hf": [[5.324, 3.674, 3.973], [3.197, 6.289, 6.917], [2.593, 9.629, 6.995], [1.396, 1.621, 8.964]], "O": [[6.042, 0.171, 9.321], [4.034, 3.387, 9.066], [9.45, 5.366, 4.886], [5.913, 1.648, 3.143], [10.597, 2.784, 1.657], [9.149, 2.622, 4.382], [3.151, 1.514, 2.306], [10.039, 3.305, 6.537], [10.339, 5.943, 7.597], [5.385, 5.706, 4.217], [6.819, 5.782, 0.744], [4.579, 6.869, 0.257], [3.961, 4.382, 6.405], [1.481, 7.665, 7.07], [7.627, 2.047, 10.053], [4.058, 2.174, 5.002], [3.357, 7.046, 2.872], [0.009, 5.845, 10.119], [1.406, 9.464, 2.18], [1.996, 8.071, 10.5], [9.225, 0.566, 6.981], [10.03, 2.104, 9.136], [1.215, 3.703, 8.687], [7.059, 0.748, 5.665], [8.14, 2.762, 1.843], [10.531, 8.446, 9.273], [7.37, 5.409, 6.411], [3.526, 8.451, 8.366], [5.662, 2.079, 7.832], [7.198, 9.957, 3.696], [8.674, 4.424, 10.283], [4.061, 9.95, 0.569], [6.436, 3.21, 5.61], [5.676, 8.289, 9.274], [3.742, 7.909, 5.856], [1.935, 10.092, 5.162], [4.562, 10.198, 6.543], [0.85, 4.925, 2.847], [4.363, 10.025, 3.391], [0.896, 10.481, 7.807], [0.507, 0.269, 10.549], [8.706, 10.423, 9.503], [2.765, 4.694, 0.951], [3.19, 0.58, 8.659], [6.668, 8.048, 5.61], [9.039, 5.901, 2.034], [5.177, 6.331, 7.734], [3.248, 4.193, 3.64], [9.574, 0.148, 4.481], [2.145, 2.461, 0.001], [6.915, 9.262, 0.915], [7.935, 3.292, 7.65], [8.937, 7.913, 4.305], [7.303, 9.537, 7.576], [1.829, 5.334, 5.552], [5.175, 1.93, 0.461], [6.748, 7.363, 2.786], [2.501, 5.92, 8.813], [8.881, 0.17, 1.841], [7.513, 4.413, 3.791], [6.23, 4.621, 9.33], [5.406, 4.18, 1.991], [9.668, 8.558, 6.692], [1.795, 2.097, 6.723], [7.868, 7.301, 9.694], [1.282, 2.584, 4.253], [1.206, 7.409, 4.223], [9.714, 8.217, 1.058]], "Ti": [[2.572, 3.215, 5.495], [2.649, 4.226, 9.836], [7.156, 9.331, 9.825], [0.835, 6.902, 8.86], [0.622, 9.162, 0.571], [3.782, 8.449, 10.216], [8.31, 3.86, 5.774], [4.664, 1.483, 9.283], [6.139, 6.449, 9.756], [9.879, 9.727, 8.121], [4.562, 0.675, 1.794], [8.947, 6.189, 0.263], [2.153, 5.793, 3.7]], "Zr": [[5.794, 4.175, 7.365], [5.208, 0.525, 4.891], [7.529, 1.196, 8.104], [9.85, 4.107, 8.528], [0.019, 1.57, 5.545], [6.733, 3.585, 0.462], [8.252, 8.744, 2.399], [1.965, 3.148, 2.018], [9.385, 1.54, 0.401], [5.491, 8.43, 7.172], [7.407, 6.397, 4.546], [10.553, 6.935, 5.713], [8.193, 9.597, 5.603], [8.022, 1.195, 3.378], [5.189, 6.231, 2.19], [9.498, 4.175, 2.911], [2.568, 8.94, 3.646]]}}, "structure_relaxed_by_dft": {"cubic_cell_side_angstrom": 10.622, "positions_angstrom": {"Hf": [[5.314, 3.668, 3.962], [3.194, 6.298, 6.906], [2.588, 9.641, 6.995], [1.403, 1.622, 8.958]], "O": [[6.031, 0.163, 9.298], [4.025, 3.381, 9.07], [9.432, 5.357, 4.875], [5.913, 1.654, 3.154], [10.584, 2.776, 1.655], [9.156, 2.612, 4.38], [3.167, 1.519, 2.308], [10.032, 3.299, 6.526], [10.342, 5.938, 7.599], [5.385, 5.701, 4.21], [6.81, 5.786, 0.73], [4.562, 6.856, 0.241], [3.952, 4.383, 6.399], [1.484, 7.662, 7.079], [7.618, 2.044, 10.032], [4.052, 2.165, 5.0], [3.352, 7.035, 2.878], [0.016, 5.849, 10.126], [1.446, 9.431, 2.172], [1.986, 8.063, 10.458], [9.237, 0.556, 6.972], [10.022, 2.089, 9.111], [1.218, 3.701, 8.686], [7.068, 0.746, 5.697], [8.12, 2.773, 1.835], [10.507, 8.435, 9.273], [7.351, 5.397, 6.401], [3.531, 8.433, 8.337], [5.649, 2.082, 7.822], [7.172, 9.964, 3.709], [8.67, 4.421, 10.256], [4.047, 9.939, 0.56], [6.423, 3.198, 5.603], [5.67, 8.284, 9.271], [3.709, 7.929, 5.825], [1.909, 10.105, 5.17], [4.565, 10.199, 6.543], [0.839, 4.914, 2.845], [4.366, 10.019, 3.392], [0.9, 10.467, 7.823], [0.508, 0.263, 10.542], [8.695, 10.419, 9.499], [2.759, 4.695, 0.966], [3.187, 0.57, 8.653], [6.666, 8.038, 5.607], [9.026, 5.898, 2.027], [5.171, 6.337, 7.714], [3.243, 4.193, 3.65], [9.569, 0.136, 4.465], [2.137, 2.458, 0.015], [6.893, 9.264, 0.916], [7.917, 3.285, 7.632], [8.929, 7.905, 4.292], [7.309, 9.522, 7.579], [1.816, 5.347, 5.553], [5.184, 1.916, 0.463], [6.738, 7.359, 2.778], [2.507, 5.912, 8.801], [8.862, 0.177, 1.838], [7.499, 4.398, 3.795], [6.222, 4.617, 9.317], [5.398, 4.18, 1.987], [9.67, 8.544, 6.692], [1.792, 2.083, 6.729], [7.86, 7.292, 9.665], [1.292, 2.58, 4.254], [1.204, 7.408, 4.225], [9.697, 8.227, 1.068]], "Ti": [[2.586, 3.206, 5.5], [2.65, 4.231, 9.84], [7.15, 9.33, 9.819], [0.847, 6.906, 8.871], [0.621, 9.158, 0.579], [3.777, 8.439, 10.191], [8.301, 3.854, 5.759], [4.663, 1.482, 9.272], [6.13, 6.447, 9.738], [9.87, 9.724, 8.125], [4.563, 0.66, 1.793], [8.937, 6.183, 0.255], [2.139, 5.791, 3.695]], "Zr": [[5.792, 4.178, 7.356], [5.228, 0.522, 4.891], [7.521, 1.194, 8.074], [9.848, 4.094, 8.504], [0.031, 1.55, 5.538], [6.722, 3.575, 0.454], [8.233, 8.745, 2.407], [1.956, 3.137, 2.026], [9.37, 1.544, 0.39], [5.493, 8.436, 7.166], [7.393, 6.391, 4.539], [10.549, 6.921, 5.721], [8.203, 9.578, 5.6], [8.016, 1.203, 3.372], [5.177, 6.228, 2.181], [9.485, 4.173, 2.907], [2.587, 8.923, 3.676]]}}, "run_times": ["melt and quench on the learned potential PET-MAD-S 1.6 (with VASP's single points, to correct its pressure), 6 runs (99 to 102 atoms): 6,237 to 7,175 s each on 4 vCPUs (AMD EPYC).", "r²SCAN+rVV10 relaxation in VASP, 6 runs (99 to 102 atoms): 352 to 583 s each on 16 vCPUs (AMD EPYC, Intel Xeon).", "r²SCAN response to a field in VASP, 4 runs (99 to 102 atoms): 1,768 to 2,610 s each on 16 vCPUs (AMD EPYC).", "r²SCAN+rVV10 force constants in VASP, 4 runs (99 to 102 atoms): 635 to 1,057 s each on 16 vCPUs (AMD EPYC).", "r²SCAN+rVV10 elastic constants in VASP, 5 runs (99 to 102 atoms): 960 to 1,987 s each on 16 vCPUs (AMD EPYC, Intel Xeon).", "HSE06 levels in VASP, 4 runs (99 to 102 atoms): 310 to 418 s each on 16 vCPUs (AMD EPYC).", "r²SCAN optical spectrum in VASP, 4 runs (99 to 102 atoms): 630 to 1,137 s each on 16 vCPUs (AMD EPYC).", "r²SCAN+rVV10 elastic constants in VASP, with no result: 1,290 s on 16 vCPUs (AMD EPYC)."]}